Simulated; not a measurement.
{"formula": "BaNiCr2O8", "space_group": "R-3", "property": "effective masses", "method": {"name": "r²SCAN+U without spin–orbit coupling or phonons, as the bare bands' conductivity masses, averaged over each edge's carriers at 300 K", "program": "The DFT code and BoltzTraP2 26.3.1"}, "notes": ["A carrier's mass is the harmonic mean over directions.", "The distance to the next band is the least at one k-point, among the states within 0.1 eV of the edge.", "A density-of-states mass is that of one band with both spins which would hold as many carriers.", "The moments are held in their order, which a real crystal may have lost at 300 K. Another order, even of nearly the same energy, can halve or double a heavy mass.", "Values are capped at 50 mₑ. A heavier mass is only rough, and the interpolation's noise can make it far too light.", "These masses can depend strongly on the U, and with the same U two codes differed by a quarter in one of our tests. Real carriers in such a crystal may hop as small polarons, which are left out.", "Coordinates of k are in the reciprocal axes of the conventional cell.", "The remaining notes are on the crystal's structure and ground state.", "In our tests on oxides of divalent Mn or Ni, the gap in r²SCAN with a U was mostly too narrow, by up to 1.8 eV.", "r²SCAN+U can choose the wrong magnetic order, or give one to a crystal that really has none."], "caution": "Some of these results are doubtful; see the notes after them.", "structure": {"cell": {"a": 5.009, "c": 21.837}, "sites": [["Ba", "3a", 0, 0, 0], ["Ni", "3b", 0, 0, 0.5], ["Cr", "6c", 0, 0, 0.2427], ["O", "6c", 0, 0, 0.318], ["O", "18f", 0.0106, 0.3618, 0.8879]], "relaxed_in": "r²SCAN+U (U = 2.4 eV on Ni and 1 eV on Cr)", "starting_structure": "a calculated one from the Alexandria database"}, "values": {"electron_mass_mₑ": 8.8, "electron_masses_by_direction_mₑ": {"in the ab plane": 9.7, "along c": 7.5}, "electron_density_of_states_mass_mₑ": 15, "effective_density_of_conduction_states_at_300_K_per_cm3": 1.4e+21, "conduction_bottom_at": "near k = (0.37, −0.16, 0.45)", "distance_to_the_next_conduction_band_of_its_spin_eV": 0.0, "distance_to_the_conduction_bottom_of_the_other_spin_eV": 0.03, "hole_mass_mₑ": 4.0, "hole_masses_by_direction_mₑ": {"in the ab plane": 2.7, "along c": "over 50"}, "hole_density_of_states_mass_mₑ": 8.8, "effective_density_of_valence_states_at_300_K_per_cm3": 6.5e+20, "valence_top_at": "zone-boundary point k = (0, 0.5, 1)", "distance_to_the_next_valence_band_of_its_spin_eV": 0.04, "distance_to_the_valence_top_of_the_other_spin_eV": 0.39}, "ground_state": {"method": "r²SCAN+U", "program": "dft", "energy_above_hull_meV_per_atom": 31, "magnetic_order": "ferromagnetic", "kind_of_order_is_decided_in_this_method": false}, "notes_on_the_results": {"notes": ["Holes, whose edge lies at the zone-boundary point k = (0, 0.5, 1): 2.68 mₑ in the ab plane and 500 along c, with a harmonic mean of 4.01. Their density-of-states mass, that of one band with both spins which would hold as many carriers as all their valleys do, is 8.79 mₑ. At the edge's own wavevector, the next band of its spin lies 0.30 eV lower. Among the states within 0.1 eV of the edge, that vertical distance falls to about 0.04 eV. The other spin's edge lies about 0.39 eV lower.", "HSE06 puts the valence top at zone-boundary point k = (0.5, 0, 0.5), so the holes' masses may differ from these.", "The remaining notes are on the crystal's structure and ground state.", "The magnetic order is undecided, since the lowest states are too close to rank with confidence."], "on_the_method": {"known_error": "We have no test on magnets or on bands as narrow as its electrons' and holes', whose masses depend strongly on the functional and the U, and whose real carriers often hop as small polarons."}}, "run_times": {"this_property": ["r²SCAN+U single point with band energies, 6 runs (12 atoms, 256 k-points, spin-polarised): from 9 s (bands at 1 k-point) to 38 s (bands at 320 k-points) on 16 vCPUs (AMD EPYC), summing to 2.1 min.", "BoltzTraP2, band interpolation and Boltzmann transport (12 atoms, 12 bands, 580 irreducible k-points): 12 s on 4 vCPUs (Intel Xeon).", "Together these used 35 vCPU-minutes."]}}